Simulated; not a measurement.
{"material": "amorphous Si₉₀Al₁₀ oxynitride with 20% N", "nominal_atomic_percent": {"Al": 3.61, "N": 12.79, "O": 51.15, "Si": 32.46}, "how_its_cells_were_made": "The learned potential PET-MAD-S 1.6 cooled 6 melts of about 99 atoms (starting temperature 4100 to 4400 K) at 91 to 98 K/ps, with its pressure corrected to DFT's, to 45% of their starting temperature, and then to 300 K in a few ps. VASP, in r²SCAN+rVV10 without spin, then relaxed each glass's atoms and volume at 0 K. Springs kept the hot anions from pairing. So fast a quench leaves more disorder than a real glass has, and the composition may really crystallise or unmix.", "cell": "Number 4 of 6. One cell's values scatter about the glass's.", "atoms_in_the_cell": {"Al": 4, "N": 12, "O": 50, "Si": 31}, "structure": {"method": "A learned potential's quench, last relaxed in r²SCAN+rVV10 by our DFT code.", "cubic_cell_side_angstrom": 10.683, "positions_angstrom": {"Al": [[0.52, 1.17, 7.62], [0.86, 5.78, 0.22], [7.31, 9.63, 3.65], [6.32, 9.62, 8.98]], "N": [[3.05, 9.82, 10.28], [10.0, 8.99, 4.84], [8.29, 7.18, 6.28], [8.78, 3.76, 9.1], [6.2, 3.12, 8.35], [1.67, 7.75, 3.76], [4.27, 6.97, 3.71], [4.53, 9.67, 5.04], [6.2, 8.27, 3.07], [3.58, 9.33, 2.37], [5.12, 1.39, 6.4], [8.22, 9.74, 9.93]], "O": [[1.18, 10.45, 3.7], [1.41, 7.4, 10.65], [0.83, 4.8, 1.74], [7.9, 1.62, 10.53], [3.07, 8.34, 6.98], [5.61, 5.75, 1.61], [6.77, 5.47, 7.41], [2.66, 2.66, 2.03], [7.54, 9.56, 5.42], [7.79, 1.88, 6.22], [0.78, 7.61, 6.53], [2.47, 6.12, 8.22], [0.28, 0.6, 6.03], [6.53, 0.62, 4.08], [7.31, 3.84, 0.91], [4.93, 3.73, 10.54], [2.1, 0.5, 8.08], [5.79, 9.55, 0.19], [7.03, 0.54, 8.3], [9.18, 0.77, 4.14], [5.2, 3.24, 2.36], [6.75, 8.06, 8.43], [8.97, 4.86, 2.87], [9.71, 5.76, 0.45], [7.58, 2.9, 3.78], [9.27, 9.34, 7.5], [9.28, 7.35, 9.25], [5.49, 7.59, 6.38], [1.07, 9.45, 1.42], [7.77, 7.63, 0.75], [10.31, 6.26, 4.79], [7.94, 10.01, 2.04], [10.05, 5.32, 7.33], [0.39, 3.19, 3.32], [3.35, 3.66, 8.55], [6.68, 5.54, 3.91], [0.75, 4.61, 9.38], [4.7, 9.81, 8.03], [2.63, 6.05, 5.66], [4.04, 1.39, 3.85], [7.24, 5.67, 9.82], [9.79, 0.95, 8.71], [0.4, 2.9, 7.57], [8.5, 4.55, 5.47], [2.64, 5.19, 0.03], [2.65, 4.88, 3.48], [4.52, 0.89, 1.29], [4.35, 1.35, 9.31], [9.75, 3.01, 1.0], [0.31, 9.41, 9.53]], "Si": [[6.82, 7.07, 7.16], [7.88, 4.47, 4.0], [4.13, 2.03, 2.38], [4.99, 0.67, 4.95], [4.52, 8.88, 6.57], [1.48, 8.97, 10.59], [9.31, 5.83, 6.01], [3.41, 0.09, 8.85], [7.47, 9.22, 0.76], [8.79, 8.79, 6.05], [5.75, 4.19, 1.16], [5.79, 6.57, 3.02], [2.23, 6.98, 6.91], [10.55, 10.63, 4.67], [8.39, 0.68, 9.34], [7.24, 4.51, 8.63], [9.53, 8.91, 9.04], [4.68, 2.94, 9.15], [2.45, 4.84, 9.19], [10.12, 3.99, 2.22], [0.4, 7.69, 4.92], [10.3, 4.05, 8.31], [2.77, 6.38, 4.09], [8.49, 6.54, 10.44], [7.84, 1.56, 4.63], [4.19, 10.03, 0.9], [1.79, 3.81, 2.71], [1.86, 9.25, 2.81], [6.47, 1.8, 7.21], [8.46, 3.12, 0.03], [4.61, 8.64, 3.6]]}}, "density": {"method": "The volume that VASP's r²SCAN+rVV10 gave after the learned potential's quench.", "known_error": "It was 4% from the measured density (root mean square) in 45 oxide glasses and dense films.", "g_per_cm3": 2.65}, "thermal_conductivity": {"method": "Calculated by the harmonic theory of Allen and Feldman, in r²SCAN+rVV10 without spin, by our plane-wave PAW DFT code. That relaxed the cell's atoms again at its volume, to 0.003 eV/Å, and found its force constants by perturbation theory, at 500 eV and Γ. They were interpolated to 4×4×4 wavevectors, with the long-ranged forces of the Born charges. A mode's diffusivity sums its couplings to the others by the heat flux, and we gave that sum's delta function a Gaussian's standard deviation of 1.6 meV, which is four spacings of the lower half of the modes. The modes have Bose–Einstein statistics, and the structure is frozen at every temperature. Anharmonicity, the long free paths of sound waves, any electrons' heat and a film's interfaces are left out.", "known_error": "It usually reads low, and it failed its check on films. For about 55 bulk oxide glasses at room temperature, it gave a median 0.8 of the measured value, and 0.65 to 1.1 for eight in ten. About a quarter of those were measured as diffusivities, which we multiplied by our own heat capacities. For 19 oxide and nitride films the median was 0.8 too, but that range was 0.5 to 1.6, and it predicted the changes between one laboratory's films no better than assuming none. In–Zn and In–Ga–Zn oxides read 0.45 to 0.75, and no oxide of Hf or Zr could be checked. Other temperatures are nearly unchecked, and the cold values can be much lower still, as Si₃N₄'s was at 100 K.", "at_300_k_w_per_m_k": 1.1, "along_x_y_and_z_at_300_k_w_per_m_k": [1.1, 1.15, 1.04], "by_temperature_w_per_m_k": {"100 K": 0.465, "150 K": 0.703, "200 K": 0.875, "250 K": 1.0, "300 K": 1.1, "400 K": 1.22, "500 K": 1.3, "600 K": 1.35}}, "dielectric_response": {"method": "Perturbation theory in r²SCAN+rVV10 by our DFT code, on a shifted 2×2×2 mesh, with the ions' part from the harmonic modes at Γ. One soft mode can dominate that part in a cell.", "known_error": "These weren't themselves checked against measurements. In 356 oxide cells both constants were a median 2% above those of a method in VASP, whose static constant erred by about 25% against measured oxides. That one was 1.6 to 1.8 times too high for five of nine films with much La or Zr, and only 0.4 to 0.6 of the four highest measured constants, those of Nb₂O₅, SrTa₂O₆, LaLuO₃ and a bismuth borate.", "electronic_dielectric_constant": 2.66, "static_dielectric_constant": 5.4, "mean_born_charges_e": {"Al": 2.87, "N": -2.09, "O": -1.74, "Si": 3.24}}, "run_times": ["r²SCAN+rVV10 relaxation, perturbation theory with a field and Allen–Feldman sums in our DFT code (97 atoms): 344 s on 16 vCPUs (AMD EPYC)."]}